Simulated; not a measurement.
{"material": "A free film of hexagonal (P-3m1) La2O3 with (0001) faces, 4 layers of cations thick, in a 2×2 cell, at its crystal's own lattice, with 7 × (H2O taken up) on each face of the cell", "series": ["A free film of hexagonal (P-3m1) La2O3 with (0001) faces, 4 layers of cations thick, in a 2×2 cell, at its crystal's own lattice, with n × (H2O taken up) on each face of the cell. What changes is the number n.", "A free film of hexagonal (P-3m1) La2O3 with (0001) faces, 4 layers of cations thick, in a 2×2 cell, at its crystal's own lattice, with both faces ended alike. What changes is the ending."], "method": "Plane-wave PAW DFT in VASP 6.6.1, with static nuclei and a 600 eV cutoff, on a neutral periodic film of La16O38H28 with 14 Å of vacuum and a dipole correction. It was cut from the crystal's r²SCAN+rVV10 structure (indexed on a cell of 3.927, 3.927 and 6.079 Å at 90.0°, 90.0° and 120.0°), with a face of 7.855 × 7.855 Å at 60.0°. Energies are on a 1×2 k-mesh that is shifted off Γ. Levels are on a 2×2 one with Γ, which can miss a band's edge, and so are HSE06's energies, as differences from r²SCAN+rVV10's. One-shot HSE06 is HSE06's energy and levels on r²SCAN+rVV10's orbitals, without self-consistency. There is no vibrational energy, substrate or electrode. The learned potential PET-MAD, with an electrostatic term of ours, relaxed 1419 arrangements of a face on 1 cut of the crystal, with the inside held, and then 96 whole films. With its steps, r²SCAN+rVV10 relaxed 7 structures, and this is the lowest. The others ended +0.17, +0.35, +0.45, +0.71, +0.72 and +0.76 eV from it. No larger cell was searched, and no other phase unless the film fell into it. Its cations were cut only as they can be in the face's smallest cell. Every atom was free, with no symmetry. The other functionals' values are single points on that structure and on its crystal's. By our own marks, a film keeps its phase if at most a twentieth of its middle layers' bonds break, as few are new, and as vectors they lie within 0.35 Å of the crystal's on average. A bond that moves by over 1.2 Å counts as broken.", "known_errors": ["r²SCAN+rVV10's adsorption energies of water, with no vibrations, against 10 heats measured on oxides' powders: 39% off on average (our mark is 25%), and 10 are too large in size; the changes between them are 59% off (mark 50%), and 26 of 33 go the right way. This missed our marks.", "r²SCAN+rVV10's adsorption energies of water and ammonia, with no vibrations, against 6 from thermal desorption off single faces of TiO2 and MgO: 24% off on average (our mark is 25%), and 5 are too large in size; the changes between them are 40% off (mark 50%), and 6 of 6 go the right way. This met our marks.", "r²SCAN+rVV10's surface energies with water, against 7 measured on powders: 62% off on average (our mark is 25%), and 0 are too large in size; the changes between them are 92% off (mark 50%), and 13 of 17 go the right way. This missed our marks.", "The crystals' ionisation energies in HSE06, one-shot or self-consistent, against 9 from photoemission on oxides and GaN: 7% off on average (our mark is 10%), and 3 are too large in size; the changes between them are 71% off (mark 50%), and 24 of 27 go the right way. This missed our marks.", "A search with twice the effort, from another seed, found a lower form, by over 0.02 J/m², in 3 of 34 films with an ending or moved ions that keep their phase. The largest gain was 0.09 J/m², or 8% of their mean surface energy.", "The records give the forms so found, but a film with no such start may have missed as much.", "With hydrogen on the faces, the levels depend on which of several nearly tied arrangements is lowest. In 33 of our first 94 watered films with several forms, those within 0.1 eV of each other differed by over 0.5 eV in the vacuum's step, and by up to 1.9 eV, or 30% of an ionisation energy.", "In PBEsol, Quantum ESPRESSO's energies for each area differ from VASP's by 1.1% on average, in 82 of our bare films.", "On average over the 28 of our bare La2O3 films that had both, one-shot HSE06 differs from self-consistent HSE06 by 0.1% in the energy for each area, +0.13 eV (+2.4%) in the ionisation energy and +0.15 eV (+3.5%) in the gap."], "doubts": ["Some of these results are doubtful; see the notes after them."], "thickness_at_the_crystal's_density_nm": 1.22, "r²SCAN+rVV10_phase": "Of the 80 bonds that its middle has as cut, it has broken 18, and it has made 0 new. As vectors they lie 0.66 Å from the crystal's. The coordination there is 6.4. So it has left its phase, as it was cut. Of the compound's crystals that we calculated, each turned and strained to fit, the nearest to its middle is hexagonal (P-3m1), with the atoms a root-mean-square 0.34 Å off. That is no close fit.", "energies": {"about": "The film's energy over that of its crystal and the gases, for the area of its two faces, so it's their mean. The cell takes up 14 H2O, as free molecules at 0 K.", "excess_energy_J_per_m2": {"r²SCAN+rVV10": -1.568, "r²SCAN": -1.539, "PBEsol": -1.392, "LDA": -1.944, "one-shot HSE06": -1.351}, "the_compound's_usual_phase": "hexagonal (P-3m1)", "the_film's_energy_over_that_phase's_crystal_and_the_gases_meV_per_cation": {"r²SCAN+rVV10": -653.7, "r²SCAN": -641.5, "PBEsol": -580.2, "LDA": -810.3, "one-shot HSE06": -563.1}, "coverage": "13.10 × (H2O taken up) per nm²", "energy_of_the_change_from_the_bare_film_eV": {"for": "each (H2O taken up)", "r²SCAN+rVV10": -1.211, "r²SCAN": -1.11, "PBEsol": -1.041, "LDA": -1.386, "one-shot HSE06": -0.988, "methods_agree_on_the_sign": "yes"}}, "r²SCAN+rVV10_stress": {"about": "The film's stress beyond its crystal's, as the mean of its two faces. It's positive where a face would shrink, and x is along the cell's first axis.", "excess_stress_N_per_m": {"xx": -0.51, "yy": 0.14, "xy": 0.13}}, "levels_eV": {"the_top's_vacuum_over_the_bottom's": {"r²SCAN+rVV10": -0.01, "r²SCAN": -0.01, "PBEsol": -0.01, "LDA": -0.01}, "about_the_edges": "Against the vacuum beside each face. The film's own edges are its last filled and first empty levels, wherever in the film they lie.", "the_film's_own_edges": {"r²SCAN+rVV10": {"top": {"ionisation_energy": 4.98, "electron_affinity": 0.84}, "bottom": {"ionisation_energy": 4.99, "electron_affinity": 0.85}, "gap": 4.15}, "one-shot HSE06": {"top": {"ionisation_energy": 5.62, "electron_affinity": 0.78}, "bottom": {"ionisation_energy": 5.63, "electron_affinity": 0.79}, "gap": 4.84}}}, "r²SCAN+rVV10_structure": {"about": "Coordinations are Hoppe's effective ones, with their weighted bond lengths. An anion's charge is Bader's, with its hydrogens'. A face's anions are those down to 1.2 Å under its outer layer of cations.", "space_group_within_0.05_A": "P-1", "its_cut_leaves_two_like_faces": true, "the_crystal": {"coordination": 6.0, "bond_A": 2.45, "bader_charge_e": 2.08, "anions": ["8 O on 4 cations at 2.38 Å, -1.36 e", "4 O on 6 cations at 2.71 Å, -1.43 e"]}, "layers_of_cations_from_the_top": {"coordination": [6.9, 6.4, 6.4, 6.9], "bond_A": [2.52, 2.447, 2.447, 2.52], "bader_charge_e": [2.21, 2.14, 2.14, 2.21]}, "spacings_between_them_A": [4.586, 3.122, 4.586], "their_changes_from_the_crystal's_percent": [53.8, 0.8, 53.8], "each_face's_anions_and_any_foreign_ones_inside": {"top": ["1 O on 3 cations at 2.33 Å, -1.34 e", "1 OH on 1 cation at 2.41 Å, -0.74 e", "1 OH on 2 cations at 2.52 Å, -0.76 e", "6 OH on 3 cations at 2.59 Å, -0.75 e"], "bottom": ["1 O on 3 cations at 2.33 Å, -1.34 e", "1 OH on 1 cation at 2.41 Å, -0.74 e", "1 OH on 2 cations at 2.52 Å, -0.76 e", "6 OH on 3 cations at 2.59 Å, -0.75 e"], "inside": ["2 OH on 2 cations at 2.72 Å, -0.78 e", "6 OH on 3 cations at 2.62 Å, -0.76 e", "4 OH on 4 cations at 2.66 Å, -0.76 e"]}, "cell_A": [[7.855, 0.0, 0.0], [3.927, 6.803, 0.0], [0.0, 0.0, 32.4]], "fractional_positions": {"H": "0.2832 0.4364 0.7843; 0.1252 0.9878 0.7687; 0.8261 0.7604 0.7636; 0.0715 0.3805 0.7279; 0.3156 0.9912 0.7221; 0.9711 0.0488 0.7043; 0.7773 0.2874 0.6492; 0.8271 0.8958 0.6489; 0.3990 0.3910 0.6362; 0.3393 0.7017 0.6294; 0.9905 0.9700 0.6163; 0.5521 0.9640 0.6122; 0.9724 0.5588 0.6121; 0.5707 0.4753 0.6084; 0.4293 0.5244 0.3915; 0.0274 0.4406 0.3878; 0.4479 0.0353 0.3877; 0.0087 0.0305 0.3837; 0.6607 0.2980 0.3706; 0.6010 0.6087 0.3638; 0.1728 0.1031 0.3510; 0.2227 0.7120 0.3507; 0.0289 0.9505 0.2954; 0.6846 0.0085 0.2777; 0.9286 0.6188 0.2720; 0.1741 0.2390 0.2364; 0.8742 0.0129 0.2310; 0.7167 0.5624 0.2157", "O": "0.2691 0.3881 0.7579; 0.1533 0.9350 0.7412; 0.8125 0.8220 0.7371; 0.5203 0.4986 0.7199; 0.4034 0.0154 0.7036; 0.0044 0.4218 0.7014; 0.8950 0.0614 0.6789; 0.3559 0.3464 0.6600; 0.3153 0.7861 0.6534; 0.8000 0.8008 0.6355; 0.7797 0.3945 0.6344; 0.4372 0.0307 0.5940; 0.0413 0.4570 0.5912; 0.0186 0.0097 0.5900; 0.4633 0.5125 0.5882; 0.6695 0.6709 0.5303; 0.6713 0.1596 0.5291; 0.1647 0.6666 0.5258; 0.1614 0.1678 0.5257; 0.8386 0.8317 0.4742; 0.8353 0.3330 0.4741; 0.3286 0.8399 0.4708; 0.3305 0.3287 0.4696; 0.5368 0.4870 0.4117; 0.9814 0.9899 0.4099; 0.9589 0.5423 0.4087; 0.5627 0.9689 0.4059; 0.2203 0.6051 0.3656; 0.1997 0.1984 0.3643; 0.6848 0.2135 0.3466; 0.6441 0.6534 0.3400; 0.1046 0.9378 0.3208; 0.9957 0.5775 0.2986; 0.5972 0.9840 0.2963; 0.4798 0.5009 0.2801; 0.1880 0.1774 0.2628; 0.8466 0.0653 0.2585; 0.7310 0.6111 0.2420", "La": "0.5795 0.1837 0.7182; 0.1666 0.6605 0.7050; 0.6549 0.6581 0.6884; 0.1586 0.1722 0.6473; 0.8338 0.3343 0.5502; 0.8428 0.8299 0.5495; 0.3308 0.8341 0.5467; 0.3332 0.3322 0.5463; 0.6668 0.6673 0.4536; 0.6691 0.1655 0.4533; 0.1571 0.1696 0.4505; 0.1662 0.6653 0.4497; 0.8415 0.8274 0.3526; 0.3452 0.3412 0.3116; 0.8337 0.3389 0.2950; 0.4207 0.8157 0.2818"}}, "notes_on_the_results": {"doubts": ["This film has left the phase that it was cut from, so its values are those of the lowest form that was found, and its energy for each area isn't that phase's surface energy. ", "It left that phase in PET-MAD's search, and r²SCAN+rVV10 has no result from a start that had it, so the phase may yet survive in DFT."]}, "run_times": ["a crystal's r²SCAN+rVV10 relaxation in VASP, with steps from PET-MAD (5 atoms): 461 s on 8 vCPUs (AMD EPYC).", "a search of the faces with the learned potential PET-MAD, 5 runs (10 to 82 atoms): 46 to 1,503 s each on 16 vCPUs (Intel Xeon).", "a film's r²SCAN+rVV10 relaxation in VASP, with steps from PET-MAD (10 atoms): 362 s on 8 vCPUs (AMD EPYC).", "a film's r²SCAN+rVV10 relaxation in VASP, with steps from PET-MAD, 10 runs (82 atoms): 747 to 2,429 s each on 32 vCPUs (AMD EPYC, Intel Xeon).", "relaxations with the learned potential PET-MAD (82 atoms): 75 s on 8 vCPUs (AMD EPYC).", "a film's single points in VASP, in r²SCAN+rVV10, r²SCAN, PBEsol and the LDA, with Bader's charges by critic2 (82 atoms): 2,160 s on 32 vCPUs (AMD EPYC).", "a film's one-shot HSE06 single point in VASP, after one in r²SCAN+rVV10 (82 atoms): 1,789 s on 32 vCPUs (Intel Xeon).", "a crystal's single points in VASP, in r²SCAN+rVV10, r²SCAN, PBEsol and the LDA, with Bader's charges by critic2, 3 runs (5 to 20 atoms): 153 to 705 s each on 8 vCPUs (AMD EPYC).", "a crystal's one-shot HSE06 single point in VASP, after one in r²SCAN+rVV10 (20 atoms): 252 s on 16 vCPUs (AMD EPYC).", "a crystal's one-shot HSE06 single point in VASP, after one in r²SCAN+rVV10, 2 runs (5 atoms): 136 to 155 s each on 8 vCPUs (AMD EPYC).", "a film's single points in VASP, in r²SCAN+rVV10, r²SCAN, PBEsol and the LDA, with Bader's charges by critic2 (10 atoms): 293 s on 8 vCPUs (AMD EPYC).", "a film's one-shot HSE06 single point in VASP, after one in r²SCAN+rVV10 (10 atoms): 175 s on 8 vCPUs (AMD EPYC).", "a film's HSE06 single point in VASP, after one in r²SCAN+rVV10 (10 atoms): 1,427 s on 16 vCPUs (AMD EPYC).", "a crystal's HSE06 single point in VASP, after one in r²SCAN+rVV10 (5 atoms): 2,116 s on 16 vCPUs (AMD EPYC).", "a molecule's r²SCAN+rVV10 relaxation in VASP, and its single points in the other functionals (3 atoms): 457 s on 16 vCPUs (AMD EPYC)."]}